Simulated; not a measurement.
{"material": "amorphous SiO₂/largely crystalline HfO₂ with an oxide layer of 50% Sn and 50% Ti, at 10.9×10¹⁴ cations/cm²", "family": "thinner and thicker dipole layers between amorphous silica and largely crystalline hafnia", "design": {"dopant": "Ti", "codopant": "Sn", "share": 50, "cations": 12}, "added_cations_1e14_per_cm2": {"Sn": 5.44, "Ti": 5.44}, "method": "Learned potentials made this structure. NEP89 quenched the two films, and PET-MAD relaxed them, and then, with every mass set to 25 u, melted the middle of the stack at 5000 K, held it at 3200 K for 4.5 ps, cooled it to 1400 K in 9 ps and then to 100 K, and relaxed it. r²SCAN at 500 eV (PAW, Γ point, dipole correction) then relaxed it for up to 12 steps, towards 0.12 eV/Å. Atoms tagged 0 stayed where the potentials put them, and those tagged 2 moved as one body. The undoped stacks' and crystalline oxides' values were calculated beforehand in the DFT code, with the same PAW files. A threshold shift is the vacuum step of a blank, which is the same stack with a layer of HfO₂, less this stack's. The blank's layer has as many cations as this one. What HSE06 adds to the blank is taken from a blank with eight. No cell was tested for whether bonds still join the silica to the hafnia.", "check_against_measurements": "At this dose the method failed its check. With La, Al and Y, mean shifts from the blank were 0.37 V off, where predicting no shift gives 0.29, though the three came out in the measured order. From the stack with no layer, which wasn't the check's zero, they were 0.20 V off. The measured values were interpolated or scaled from other doses, and the other elements and quantities are unchecked at this one. No measured shift was compared for Sn. Measured with Ti alone, in other stacks: about +0.25 V for 1 nm of its oxide (Maeng et al., Applied Physics Letters 96, 082905, 2010).", "limits": "There is no silicon channel, gate metal or fixed charge, and the layer was put at the interface by hand. The potentials have no explicit long-range electrostatics. PET-MAD's energies favour large dipoles more than r²SCAN's do, so it probably exaggerates differences between layers. The slab's free faces can set its gap. The melt's height is fixed by an assumed volume for each oxide, which the added thickness mostly repeats.", "note": "This is one small glass. Its step scatters from glass to glass by 0.6 to 1.2 V, depending on the layer, so only the mean of many is a prediction. A state's shares are as the DFT code divides it among the atoms, and another division would give other shares.", "zero_of_the_shifts": "The blank only adds HfO₂ to HfO₂, which should shift nothing, yet its vacuum step lies 0.41 ± 0.05 V from that of the stack with no layer, for an unknown cause. So the zero of these shifts is unsure by about that much, and those from the blank were mostly more negative than the measured ones. This layer's mean shift is negative from the blank and positive from the stack with no layer, so the calculation doesn't show which way it moves a threshold.", "threshold_shift_of_all_cells_V": {"mean": -0.137, "standard_error": 0.065, "cells": 120, "mean_from_the_stack_with_no_layer": 0.294}, "r2SCAN": {"vacuum_step_hafnia_less_silica_eV": -2.006, "slab_gap_eV": 2.877, "highest_filled_state_shares": {"O": 0.94, "Si": 0.0, "Hf": 0.04, "Sn": 0.0, "Ti": 0.01}, "lowest_empty_state_shares": {"O": 0.39, "Si": 0.02, "Hf": 0.01, "Sn": 0.23, "Ti": 0.36}, "threshold_shift_V": 0.151, "largest_force_left_eV_per_angstrom": 0.107, "dopants": {"Sn": {"effective_coordination_number": 5.0, "oxygen_bond_angstrom": 2.035, "share_of_its_oxygens_on_Si": 0.52, "share_of_its_oxygens_on_Hf": 0.26}, "Ti": {"effective_coordination_number": 4.21, "oxygen_bond_angstrom": 1.863, "share_of_its_oxygens_on_Si": 0.42, "share_of_its_oxygens_on_Hf": 0.38}}, "Si_O_Si_bridges": 34, "oxygens_on_one_Si": 29, "O_O_bonds": 0}, "structure_from_the_learned_potentials": {"cell_angstrom": [10.5, 10.5, 31.0], "elements": "O O Si O O Si O Si Si O O O Si O O O O O O O O O O Si O O O O O Si Si O Si Si O O O O Si O O O O Si Si O Si Si Si O O Si Si O Si O O O Si O O O Si O Si O O Si O O O Si O O Hf O O O Hf O Hf O O O O O O Hf O O Hf O O O O O Hf O Hf O Hf O Hf O Hf Hf O Hf Hf Hf O Hf O O Hf O O Hf O Hf O Hf O O O O O O O O Hf Hf O Hf O O O O Hf O Hf O O O O Sn O Ti Sn Ti O O O O Sn Ti O O O O O Sn Ti Ti O O O Sn O O O O O O O Ti O O Sn O", "tags": "101110010000011110111100011001100101111000100010100000101101001000011010121221211211122112111121122211222212222121212122112212211112111222211212111111111111111111111111111111111111", "positions_angstrom": [[7.077, 8.791, 11.76], [4.267, 9.809, 9.067], [7.556, 1.871, 17.204], [10.453, 3.111, 14.341], [2.042, 4.432, 12.027], [1.011, 0.326, 7.02], [6.202, 9.382, 7.147], [3.025, 0.474, 12.386], [4.406, 6.244, 7.488], [1.91, 1.123, 5.918], [3.037, 5.492, 7.879], [6.726, 3.792, 5.459], [10.164, 8.204, 6.907], [0.955, 6.229, 10.461], [6.778, 3.16, 17.818], [10.166, 1.129, 11.301], [10.175, 3.83, 10.888], [7.624, 4.59, 7.877], [7.167, 1.426, 14.214], [2.325, 8.461, 10.105], [4.153, 1.397, 13.033], [2.753, 0.547, 10.772], [8.337, 10.475, 8.137], [10.288, 6.881, 9.448], [7.386, 8.302, 9.186], [1.857, 3.874, 9.563], [1.571, 0.684, 13.091], [5.408, 3.419, 7.741], [9.9, 5.67, 8.443], [5.486, 3.814, 17.034], [0.158, 0.1, 12.492], [10.489, 1.35, 7.725], [3.357, 1.663, 6.445], [1.107, 4.574, 10.774], [8.288, 2.269, 6.805], [8.187, 2.766, 12.065], [5.132, 4.32, 13.019], [3.642, 0.074, 15.506], [7.613, 7.644, 10.671], [9.252, 4.658, 5.955], [2.946, 2.609, 7.726], [0.332, 9.541, 6.294], [1.787, 6.697, 13.562], [2.288, 4.052, 8.054], [7.985, 3.82, 6.487], [8.599, 2.178, 9.441], [9.293, 2.447, 10.9], [4.647, 9.438, 7.526], [2.742, 9.926, 9.585], [0.233, 6.815, 6.272], [1.908, 10.267, 8.244], [6.268, 4.406, 8.73], [8.918, 1.454, 8.044], [4.84, 5.424, 6.123], [1.128, 3.828, 15.169], [10.433, 8.205, 8.521], [4.315, 4.207, 18.038], [6.402, 3.834, 10.21], [7.622, 9.087, 7.8], [9.174, 7.21, 10.59], [4.16, 0.255, 6.673], [5.475, 5.844, 8.697], [9.441, 4.45, 20.642], [4.175, 7.852, 7.279], [10.364, 5.351, 6.91], [8.543, 8.26, 6.748], [1.026, 4.237, 7.053], [2.562, 9.775, 16.378], [3.724, 6.468, 15.267], [4.233, 2.712, 5.529], [0.46, 9.067, 12.067], [5.255, 3.833, 6.144], [9.021, 5.513, 17.384], [6.564, 0.867, 25.481], [7.006, 2.674, 21.446], [6.567, 4.367, 25.491], [1.312, 0.865, 25.481], [8.264, 8.169, 18.579], [2.608, 9.608, 25.112], [6.205, 7.802, 17.132], [6.903, 6.187, 21.468], [9.334, 2.615, 23.722], [5.363, 0.686, 21.863], [6.18, 5.719, 19.614], [3.956, 6.892, 12.167], [9.005, 7.867, 25.533], [6.612, 6.114, 23.529], [7.431, 6.293, 18.131], [8.801, 2.986, 20.127], [6.608, 9.617, 23.524], [1.678, 9.535, 21.405], [0.146, 1.106, 21.84], [0.142, 7.738, 21.927], [6.19, 5.305, 16.598], [6.613, 2.624, 23.527], [2.755, 4.445, 21.53], [1.839, 6.29, 21.446], [1.36, 6.111, 23.529], [2.61, 2.611, 25.115], [6.564, 7.868, 25.482], [6.554, 9.55, 21.411], [8.322, 0.851, 18.291], [7.86, 9.614, 25.107], [4.08, 9.61, 23.722], [10.446, 0.865, 24.007], [7.861, 2.613, 25.111], [0.801, 1.857, 19.411], [7.861, 6.114, 25.114], [2.609, 6.109, 25.116], [10.446, 7.864, 24.008], [3.754, 7.861, 25.539], [4.324, 4.382, 20.082], [3.758, 4.36, 25.541], [7.897, 0.767, 21.255], [5.195, 7.862, 24.011], [5.953, 9.943, 19.456], [4.083, 6.112, 23.728], [9.54, 1.026, 20.064], [1.312, 7.861, 25.484], [10.449, 4.364, 24.012], [2.705, 0.841, 21.478], [4.231, 0.884, 20.027], [9.005, 0.862, 25.532], [9.332, 9.615, 23.716], [5.922, 9.767, 14.021], [3.753, 0.856, 25.534], [1.363, 2.621, 23.528], [0.342, 4.591, 19.556], [0.106, 4.304, 21.849], [8.771, 5.941, 20.061], [5.103, 1.19, 14.782], [5.2, 4.364, 24.015], [2.714, 7.914, 21.953], [1.63, 2.633, 21.329], [8.004, 8.086, 21.353], [4.085, 2.614, 23.728], [1.359, 9.612, 23.525], [9.008, 4.362, 25.535], [5.194, 0.862, 24.009], [1.078, 7.354, 19.707], [9.614, 7.903, 20.172], [1.316, 4.364, 25.49], [5.569, 7.81, 21.863], [9.333, 6.114, 23.725], [10.442, 9.713, 20.044], [7.07, 9.619, 17.695], [6.156, 7.109, 14.189], [1.917, 6.957, 15.46], [3.392, 5.148, 13.235], [7.775, 10.171, 14.264], [6.347, 0.8, 16.752], [7.784, 4.381, 13.897], [1.762, 6.608, 17.405], [3.046, 2.712, 19.826], [2.083, 7.914, 11.967], [2.717, 7.748, 18.862], [8.073, 4.461, 21.778], [9.43, 0.087, 13.56], [5.523, 4.493, 21.836], [1.512, 0.329, 17.096], [8.543, 2.446, 16.082], [0.419, 5.112, 17.644], [2.05, 1.837, 17.996], [5.46, 6.8, 15.744], [5.555, 2.566, 20.113], [1.264, 3.318, 16.825], [8.074, 9.541, 15.881], [6.826, 4.464, 12.047], [2.986, 9.414, 19.81], [3.412, 6.316, 19.795], [3.684, 1.126, 18.094], [6.83, 6.354, 11.294], [0.655, 5.386, 15.557], [3.317, 8.666, 17.335], [5.093, 2.952, 15.747], [8.582, 2.852, 14.227], [2.611, 3.896, 14.592], [3.506, 9.365, 12.611], [5.372, 8.29, 12.72], [1.644, 8.735, 15.449]]}, "structure_after_r2SCAN": {"cell_angstrom": [10.5, 10.5, 31.0], "elements": "O O Si O O Si O Si Si O O O Si O O O O O O O O O O Si O O O O O Si Si O Si Si O O O O Si O O O O Si Si O Si Si Si O O Si Si O Si O O O Si O O O Si O Si O O Si O O O Si O O Hf O O O Hf O Hf O O O O O O Hf O O Hf O O O O O Hf O Hf O Hf O Hf O Hf Hf O Hf Hf Hf O Hf O O Hf O O Hf O Hf O Hf O O O O O O O O Hf Hf O Hf O O O O Hf O Hf O O O O Sn O Ti Sn Ti O O O O Sn Ti O O O O O Sn Ti Ti O O O Sn O O O O O O O Ti O O Sn O", "tags": "101110010000011110111100011001100101111000100010100000101101001000011010121221211211122112111121122211222212222121212122112212211112111222211212111111111111111111111111111111111111", "positions_angstrom": [[7.028, 8.809, 11.722], [4.267, 9.809, 9.067], [7.336, 2.088, 17.078], [10.354, 3.209, 14.223], [2.016, 4.426, 12.018], [1.011, 0.326, 7.02], [6.202, 9.382, 7.147], [2.946, 0.562, 12.325], [4.406, 6.244, 7.488], [1.91, 1.123, 5.918], [3.037, 5.492, 7.879], [6.726, 3.792, 5.459], [10.164, 8.204, 6.907], [0.965, 6.256, 10.454], [6.564, 3.381, 17.684], [10.137, 1.211, 11.296], [10.14, 3.898, 10.868], [7.624, 4.59, 7.877], [7.069, 1.568, 14.122], [2.323, 8.482, 10.076], [4.074, 1.528, 12.898], [2.684, 0.595, 10.716], [8.337, 10.475, 8.137], [10.288, 6.881, 9.448], [7.386, 8.302, 9.186], [1.841, 3.88, 9.559], [1.514, 0.764, 13.068], [5.408, 3.419, 7.741], [9.9, 5.67, 8.443], [5.285, 4.038, 16.883], [0.101, 0.178, 12.475], [10.489, 1.35, 7.725], [3.357, 1.663, 6.445], [1.092, 4.597, 10.76], [8.288, 2.269, 6.805], [8.145, 2.85, 12.033], [5.042, 4.382, 12.946], [3.504, 0.264, 15.353], [7.61, 7.655, 10.661], [9.252, 4.658, 5.955], [2.946, 2.609, 7.726], [0.332, 9.541, 6.294], [1.627, 6.753, 13.438], [2.288, 4.052, 8.054], [7.985, 3.82, 6.487], [8.599, 2.178, 9.441], [9.264, 2.515, 10.888], [4.647, 9.438, 7.526], [2.741, 9.947, 9.568], [0.233, 6.815, 6.272], [1.908, 10.267, 8.244], [6.268, 4.406, 8.73], [8.918, 1.454, 8.044], [4.84, 5.424, 6.123], [0.974, 4.0, 15.055], [10.433, 8.205, 8.521], [4.101, 4.461, 17.86], [6.371, 3.821, 10.203], [7.622, 9.087, 7.8], [9.177, 7.222, 10.596], [4.16, 0.255, 6.673], [5.475, 5.844, 8.697], [9.137, 4.717, 20.458], [4.175, 7.852, 7.279], [10.364, 5.351, 6.91], [8.543, 8.26, 6.748], [1.026, 4.237, 7.053], [2.358, 9.974, 16.142], [3.528, 6.624, 15.15], [4.233, 2.712, 5.529], [0.398, 9.159, 12.017], [5.255, 3.833, 6.144], [8.79, 5.842, 17.177], [6.253, 1.185, 25.302], [6.71, 2.953, 21.282], [6.256, 4.685, 25.312], [1.002, 1.183, 25.303], [7.979, 8.433, 18.442], [2.297, 9.926, 24.934], [5.937, 8.048, 17.013], [6.606, 6.492, 21.299], [9.023, 2.933, 23.543], [5.08, 0.999, 21.685], [5.901, 6.004, 19.449], [3.886, 6.989, 12.147], [8.694, 8.185, 25.355], [6.301, 6.432, 23.351], [7.194, 6.546, 17.988], [8.501, 3.239, 19.982], [6.298, 9.935, 23.345], [1.367, 9.881, 21.231], [-0.13, 1.391, 21.668], [-0.14, 8.052, 21.75], [5.997, 5.527, 16.47], [6.302, 2.941, 23.349], [2.448, 4.757, 21.336], [1.566, 6.622, 21.3], [1.05, 6.429, 23.351], [2.3, 2.929, 24.936], [6.254, 8.186, 25.304], [6.269, 9.841, 21.248], [8.046, 1.059, 18.181], [7.549, 9.932, 24.929], [3.77, 9.928, 23.543], [10.136, 1.183, 23.829], [7.55, 2.931, 24.933], [0.522, 2.068, 19.225], [7.55, 6.432, 24.936], [2.298, 6.427, 24.938], [10.135, 8.182, 23.83], [3.443, 8.179, 25.361], [4.041, 4.686, 19.896], [3.448, 4.677, 25.363], [7.611, 1.045, 21.11], [4.884, 8.179, 23.833], [5.652, 10.232, 19.298], [3.772, 6.429, 23.55], [9.252, 1.289, 19.919], [1.001, 8.179, 25.306], [10.138, 4.682, 23.833], [2.426, 1.165, 21.3], [3.952, 1.217, 19.863], [8.694, 1.179, 25.354], [9.021, 9.933, 23.537], [5.815, 9.924, 13.917], [3.442, 1.174, 25.356], [1.052, 2.939, 23.349], [0.012, 4.756, 19.349], [-0.199, 4.628, 21.664], [8.493, 6.204, 19.867], [4.987, 1.382, 14.657], [4.889, 4.681, 23.837], [2.421, 8.262, 21.766], [1.337, 2.959, 21.12], [7.712, 8.37, 21.17], [3.774, 2.932, 23.549], [1.048, 9.93, 23.347], [8.697, 4.68, 25.356], [4.883, 1.179, 23.831], [0.759, 7.533, 19.522], [9.345, 8.167, 19.997], [1.005, 4.682, 25.311], [5.273, 8.115, 21.692], [9.022, 6.432, 23.547], [10.154, 9.978, 19.866], [6.789, 9.855, 17.573], [6.01, 7.254, 14.112], [1.717, 7.134, 15.304], [3.326, 5.242, 13.2], [7.671, 10.314, 14.185], [6.125, 1.026, 16.607], [7.697, 4.511, 13.839], [1.483, 6.824, 17.227], [2.76, 3.018, 19.642], [1.996, 7.98, 11.914], [2.407, 8.017, 18.687], [7.767, 4.753, 21.595], [9.358, 0.164, 13.524], [5.211, 4.801, 21.662], [1.277, 0.514, 16.827], [8.398, 2.637, 16.016], [0.146, 5.325, 17.467], [1.745, 2.002, 17.798], [5.241, 7.008, 15.643], [5.271, 2.869, 19.937], [1.017, 3.52, 16.708], [7.903, 9.75, 15.829], [6.751, 4.515, 12.007], [2.597, 9.7, 19.594], [3.15, 6.634, 19.623], [3.412, 1.392, 17.924], [6.824, 6.362, 11.245], [0.443, 5.548, 15.386], [3.06, 8.87, 17.146], [4.948, 3.163, 15.591], [8.488, 2.981, 14.153], [2.493, 4.06, 14.585], [3.421, 9.456, 12.568], [5.279, 8.428, 12.645], [1.492, 8.918, 15.181]]}, "run_times": ["melt and quench of 2 cells with the learned potential PET-MAD, 64 runs (180 atoms): 2,502 to 6,397 s each on 4 vCPUs (AMD EPYC, Intel Xeon).", "r²SCAN relaxation, 127 runs (180 atoms): 124 to 801 s each on 16 vCPUs (AMD EPYC, Intel Xeon).", "HSE06 single point, 4 runs (180 atoms): 538 to 1,555 s each on 16 vCPUs (AMD EPYC, Intel Xeon)."]}